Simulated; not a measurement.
{"formula": "Y3Mg3AuAl2", "space_group": "P-62m", "property": "electric field gradients and quadrupole couplings", "method": {"name": "r²SCAN", "program": "dft", "known_error": "These runs use's own PAW data, which differ from the ground state's."}, "notes": ["The gradients are for atoms at rest. Vzz is the tensor's principal value of largest size. A coupling is the size of eQVzz/h, for the isotope's tabulated quadrupole moment Q (Stone, IAEA, INDC(NDS)-0833, 2021).", "Spin–orbit coupling is left out, which can move the gradients at and beside Au. In our tests it moved some heavy elements' by next to nothing, and Bi's in Bi₂Se₃ by over half."], "caution": "Some of these results are doubtful; see the notes after them.", "values": {"sites": {"Y": {"Vzz_1e21_V_per_m2": -4.38, "asymmetry": 0.6}, "Mg": {"Vzz_1e21_V_per_m2": 0.16, "asymmetry": 0.22, "isotope": "25Mg", "quadrupole_coupling_size_MHz": 0.773, "highest_NQR_line_MHz": 0.229}, "Au": {"Vzz_1e21_V_per_m2": 2.42, "asymmetry": 0.0, "Vzz_axis": "along c", "isotope": "197Au", "quadrupole_coupling_size_MHz": 32.0, "highest_NQR_line_MHz": 16.0}, "Al": {"Vzz_1e21_V_per_m2": -1.3, "asymmetry": 0.0, "isotope": "27Al", "quadrupole_coupling_size_MHz": 4.6, "highest_NQR_line_MHz": 1.38}}}, "structure": {"cell": {"a": 7.423, "c": 4.395}, "sites": [["Y", "3f", 0.4137, 0, 0], ["Mg", "3g", 0.7595, 0, 0.5], ["Au", "1a", 0, 0, 0], ["Al", "2d", "1/3", "2/3", 0.5]], "relaxed_in": "r²SCAN", "starting_structure": "a calculated one from the Open Quantum Materials Database"}, "ground_state": {"method": "r²SCAN", "program": "dft", "energy_above_hull_meV_per_atom": 0, "magnetic_order": "none"}, "notes_on_the_results": {"notes": ["At Au, a coarser mesh of k-points changes the gradient by 11%.", "By Löwdin's projections in the DFT code, Au's d orbitals hold 9.71 electrons, and dxy + dx²−y² − (dxz + dyz)/2 − dz² is −0.04, with z along the axis of Vzz. These counts move charge from anions to cations, so they compare only between sites with like neighbours, and to about 0.03 electron. A positive imbalance makes Vzz more positive, but uneven p orbitals, which aren't counted, often outweigh it.", "The gradient at Au is less sure than the known error says. Those of linear gold(I) were 11 to 38% too small, and those of square-planar gold(III) up to 1.9 mm/s off, most of all where the measured one is near zero.", "At Y, Mg and Al, a coarser mesh of k-points may change the gradient by up to a quarter, or by 0.04 × 10²¹ V/m² where it is small."]}, "run_times": {"this_property": ["r²SCAN single point with electric field gradients (9 atoms, 2,299 k-points): 1.7 min on 4 vCPUs (Intel Xeon).", "r²SCAN single point with electric field gradients on a coarser k-mesh as a check (9 atoms, 1,215 k-points): 45 s on 4 vCPUs (Intel Xeon).", "r²SCAN single point (9 atoms, 539 k-points): 21 s on 4 vCPUs (AMD EPYC).", "Together these used 11 vCPU-minutes."]}}